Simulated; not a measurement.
{"formula": "LiB13C2", "space_group": "Imma", "property": "point defect", "of": {"defect": "Al on C's site"}, "method": {"name": "HSE06 supercell at one k-point, with the atoms held where r²SCAN left them after a search in PBEsol, and corrected for its size", "program": "VASP 6.6.1, with our DFT code for the band gap and the permittivities, and pydefect 0.10.1 for the correction"}, "notes": ["Charges from +3 to −1 were calculated, in a supercell of 128 atoms whose images lie 9.8 Å apart. There, at one mean-value k-point, away from Γ, VASP relaxed 13 defect structures with PBEsol, and then, with r²SCAN, the best at each charge that the defect held. A relaxation stops, often at its first step in the second functional, once it is predicted to gain under 4 meV more in the first or 8 meV in the second, and that gain is counted. One that runs out of steps may have up to 50 meV left. The size correction (after Kumagai and Oba) uses a static permittivity of 9.3 to 19.3 by axis.", "Only the nearest neighbours are listed, so longer bonds may be left out.", "The remaining notes are on the crystal's structure and ground state.", "The gap in r²SCAN is typically 20 to 30% too narrow, by our tests."], "caution": "Some of these results are doubtful; see the notes after them.", "structure": {"cell": {"a": 5.664, "b": 10.81, "c": 8.028}, "sites": [["Li", "4e", 0, 0.25, 0.1962], ["B", "4e", 0, 0.25, 0.8641], ["B", "8h", 0, 0.0738, 0.6772], ["B", "8h", 0, 0.1667, 0.4878], ["B", "16j", 0.1604, 0.0689, 0.3408], ["B", "16j", 0.2469, 0.0717, 0.9485], ["C", "8h", 0, 0.1193, 0.8704]], "relaxed_in": "r²SCAN", "starting_structure": "a calculated one from the Materials Project"}, "values": {"host_band_gap_eV": 3.39, "stable_charges": [1, 0, -1], "transition_levels": [{"charges": "+1/0", "above_valence_band_eV": 1.11, "below_conduction_band_eV": 2.28}, {"charges": "0/-1", "above_valence_band_eV": 2.05, "below_conduction_band_eV": 1.35}]}, "ground_state": {"method": "r²SCAN", "program": "our DFT code", "energy_above_hull_meV_per_atom": 0, "magnetic_order": "none"}, "notes_on_the_results": {"notes": ["VASP then ran HSE06 on five of the defect's structures and on the perfect cell, with the atoms held. Those are the states that were stable in r²SCAN or might become so, and the hybrid hasn't tested any other charge. The valence-band top is the perfect cell's highest level, moved by r²SCAN's step from its k-point to the true top, and the gap of 3.4 eV is HSE06's by our DFT code.", "As the Fermi level rises through the gap, the defect's charge goes from +1 to 0, then −1. (+1/0) lies 1.11 eV above the valence-band top and 2.28 eV below the conduction-band bottom. (0/−1) lies 2.05 eV above the valence-band top and 1.35 eV below the conduction-band bottom.", "Counting from the valence-band top, the study from r²SCAN's energies, in the same gap, has (+1/0) at 1.23 eV; (0/−1) at 2.27 eV.", "At a charge of −1, it has 1 C at 1.87 Å and 3 B at 1.94 to 2.23 Å, where C had 4 B at 1.41 to 1.63 Å (of which 2 B are now 2.31 to 3.31 Å away), and lies 1.7 Å off the site, and one B atom has moved 1.6 Å towards the defect's site. At a charge of 0, with one unpaired electron and 52% of the atoms' spin on one B and one Al, it has 1 C at 1.90 Å and 4 B at 2.00 to 2.19 Å, where C had 4 B at 1.41 to 1.63 Å (of which 2 B are now 2.58 to 3.39 Å away), and lies 1.9 Å off the site, and one B atom has moved 1.5 Å towards the defect's site. At a charge of +1, it has 10 B at 2.02 to 2.12 Å and 1 C at 2.20 Å, where C had 4 B at 1.41 to 1.63 Å, and lies 1.5 Å off the site, and one B atom has moved 0.8 Å towards the defect's site.", "HSE06 often makes so wide a gap too narrow, by a few tenths of an eV or, in the widest, by over 2 eV, so levels may lie further from one edge or both than is given, and one just inside the true gap may be missed."], "on_the_method": {"known_error": "Only two deep acceptors' levels were checked, which were 0.06 and 0.13 eV deeper than measured."}}, "run_times": {"this_property": ["Our DFT code, r²SCAN single point (32 atoms, 45 k-points): 7 s on 4 vCPUs (Intel Xeon).", "Our DFT code, HSE06 single point with band energies (32 atoms, 45 k-points, bands at 4 k-points): 1.7 min on 16 vCPUs (AMD EPYC).", "Our DFT code, r²SCAN single point with band energies (32 atoms, 75 k-points, bands at 4 k-points): 9 s on 4 vCPUs (Intel Xeon).", "Our DFT code, r²SCAN DFPT Γ-point phonons, permittivity and Born charges with their ground state (32 atoms, 45 k-points, further k-points of its own for the field's response): 51 s on 16 vCPUs (AMD EPYC).", "Our DFT code, r²SCAN DFPT Γ-point phonons with their ground state (32 atoms, 160 k-points): 94 s on 16 vCPUs (AMD EPYC).", "pydefect, finite-size charge corrections, 43 runs: 2 to 5 s each on 4 vCPUs, summing to 2.4 min.", "Its runs, timed or not, include those on the perfect crystal, and the semilocal search for the defect's structures."]}}